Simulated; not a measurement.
{"formula": "InTaO4", "space_group": "P2/c", "property": "relaxed structure and ground state", "method": {"name": "PBE+D3", "program": "dft", "in_general": "The crystal is relaxed with density functional theory in a plane-wave PAW code, using PBE+D3, with spin. That is PBE, a GGA functional, with the D3(BJ) correction for dispersion forces. DFT starts from a learned potential's guess (PET-MAD or PET-OMat) where that lies near the starting structure, and from the starting structure too where the guess goes far. A few collinear magnetic orders are tried wherever a moment survives, and the relaxation keeps the starting symmetry unless such an order lowers it. All this is at 0 K, for perfectly ordered crystals, without zero-point energy, spin–orbit coupling or a Hubbard U."}, "structure": {"cell": {"a": 4.859, "b": 5.838, "c": 5.192, "beta": 91.31}, "sites": [["In", "2e", 0, 0.1773, 0.25], ["Ta", "2f", 0.5, 0.6725, 0.25], ["O", "4g", 0.2413, 0.1203, 0.5994], ["O", "4g", 0.2853, 0.3976, 0.0631]], "relaxed_in": "PBE+D3", "starting_structure": "a measured one from the Crystallography Open Database", "before_relaxation": {"space_group": "P2/c", "cell": {"a": 4.83, "b": 5.775, "c": 5.157, "beta": 91.43}, "sites": [["In", "2e", 0, 0.1784, 0.25], ["Ta", "2f", 0.5, 0.674, 0.25], ["O", "4g", 0.2398, 0.1191, 0.5986], ["O", "4g", 0.2848, 0.397, 0.0632]]}}, "values": {"volume_Å3_per_atom": 12.27, "density_g_per_cm3": 8.11, "formation_energy_eV_per_atom": -2.381, "band_gap_eV": 3.64, "least_direct_gap_eV": 3.83, "magnetic_order": "none"}, "measured": ["Measured at an unlisted temperature: a = 4.830 Å, b = 5.775 Å, c = 5.157 Å and β = 91.43° (Malingowski et al., Inorganic Chemistry, 2012; COD 4329321). The relaxed volume is 2.4% larger. In the measured cell, the relaxed fractional coordinates put every atom within 0.02 Å of its measured place."], "notes_on_the_results": {"notes": ["Relaxed InTaO₄: space group P2/c, 12 atoms in the primitive cell, 12.27 Å³ per atom, 8.11 g/cm³", "Neighbours: In has 6 O (2 at 2.14, 2 at 2.16 and 2 at 2.25 Å) [InO₆ octahedron, angles 79 to 106°]. Ta has 6 O (2 at 1.90, 2 at 1.99 and 2 at 2.14 Å) [TaO₆ octahedron, uneven bonds, angles 75 to 101°]. O1 has 1 Ta at 1.90 Å and 2 In at 2.16 and 2.25 Å. O2 has 2 Ta at 1.99 and 2.14 Å and 1 In at 2.14 Å. The shortest Ta–Ta distance is 3.29 Å, In–In 3.32 Å and In–Ta 3.62 Å.", "Formation energy: −2.381 eV per atom, from fcc In (space group Fm-3m, not its usual form), bcc Ta (space group Im-3m) and O₂ molecules.", "Magnetism: no moments survive from a start with parallel spins.", "Band gap (PBE+D3): 3.64 eV, indirect, from a point near k = (0.33, 0, −0.26) to a point near k = (0.13, 0, 0.45). The least direct gap is 3.83 eV, at a point near k = (0.09, 0, 0.4). Here k is in the reciprocal axes of the conventional cell."]}, "run_times": {"this_calculation": ["PBE+D3 single point, 2 runs (12 atoms): 5 s (256 k-points) and 7 s (72 k-points, spin-polarised) on 4 vCPUs (AMD EPYC).", "PBE+D3 relaxation (12 atoms, 72 k-points, 8 steps): 54 s on 4 vCPUs (Intel Xeon).", "PBE+D3 single point with band energies, 3 runs (12 atoms, 72 k-points): from 3 s (bands at 20 k-points) to 9 s (bands at 27 k-points) on 4 vCPUs, summing to 21 s.", "s-dftd3, D3 dispersion energies at several volumes (12 atoms): 1 s on 4 vCPUs (AMD EPYC).", "Together these used 5.9 vCPU-minutes."]}}